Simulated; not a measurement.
{"formula": "Mg5Pd2Zn", "space_group": "Pbam", "property": "plasma frequency and Fermi velocity", "method": {"name": "r²SCAN", "program": "The DFT code and BoltzTraP2 26.3.1", "known_error": "In our tests on 28 metals, its plasma frequencies missed the measured ones by 13% in the median and were mostly too high, most of all in the magnets Fe and FeSn, at 1.7 and 2.6 times the measured."}, "notes": ["BoltzTraP2 interpolated the bands from 2334 irreducible k-points. The sums over the Fermi surface are at 300 K, without spin–orbit coupling. The plasma frequency is Drude's, unscreened. All electrons are taken to have one mean free path λ, which isn't calculated. Correlations that make electrons heavier are left out."], "structure": {"cell": {"a": 5.686, "b": 11.095, "c": 4.394}, "sites": [["Mg", "2a", 0, 0, 0], ["Mg", "4g", 0.1032, 0.2639, 0], ["Mg", "4h", 0.1829, 0.6131, 0.5], ["Pd", "4h", 0.1702, 0.8674, 0.5], ["Zn", "2c", 0, 0.5, 0]], "relaxed_in": "r²SCAN", "starting_structure": "a calculated one from the Alexandria database"}, "values": {"plasma_frequency_eV": 5.88, "rms_fermi_velocity_1e5_m_per_s": 8.75, "resistivity_times_mean_free_path_1e-16_ohm_m2": 13.2, "lowest_plasma_frequency_eV": 5.73, "highest_plasma_frequency_eV": 6.03, "resistivity_times_mean_free_path_along_best_axis_1e-16_ohm_m2": 12.9, "resistivity_times_mean_free_path_along_worst_axis_1e-16_ohm_m2": 14.0}, "ground_state": {"method": "r²SCAN", "program": "dft", "energy_above_hull_meV_per_atom": 54, "magnetic_order": "none"}, "notes_on_the_results": {"notes": ["The plasma frequency is 6.03 eV along c, 5.88 along a and 5.73 along b, with a root mean square of 5.88. On their own k-mesh, these sums have 0.30 states per eV and atom at the Fermi level.", "The resistivity times λ is 12.9 × 10⁻¹⁶ Ω m² along c, 12.9 along a and 14.0 along b, with a harmonic mean of 13.2."]}, "run_times": {"this_property": ["r²SCAN single point with band energies, 10 runs (16 atoms, 168 k-points): from 11 s (bands at 56 k-points) to 1.9 min (bands at 1,167 k-points) on 16 vCPUs, summing to 8.8 min.", "BoltzTraP2, band interpolation and Boltzmann transport, 5 runs (16 atoms, 8 bands): from 8 s (56 irreducible k-points) to 39 s (2,334 irreducible k-points) on 4 vCPUs (AMD EPYC), summing to 80 s.", "Together these used 2.4 vCPU-hours."]}}